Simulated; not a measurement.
{"formula": "Ba3Gd4O9", "space_group": "R3", "property": "effective masses", "method": {"name": "r²SCAN without spin–orbit coupling or phonons, as the bare bands' conductivity masses, averaged over each edge's carriers at 300 K", "program": "The DFT code and BoltzTraP2 26.3.1"}, "notes": ["A carrier's mass is the harmonic mean over directions.", "The distance to the next band is the least at one k-point, among the states within 0.1 eV of the edge.", "A density-of-states mass is that of one band with both spins which would hold as many carriers.", "Spin–orbit coupling on its heavy atoms can change the masses markedly.", "The moments are held in their order, which a real crystal may have lost at 300 K. Another order, even of nearly the same energy, can halve or double a heavy mass.", "The remaining notes are on the crystal's structure and ground state.", "The gap in r²SCAN is typically 20 to 30% too narrow, by our tests.", "r²SCAN can choose the wrong magnetic order, or give one to a crystal that really has none."], "caution": "Some of these results are doubtful; see the notes after them.", "values": {"electron_mass_mₑ": 0.76, "electron_masses_by_direction_mₑ": {"in the ab plane": 0.89, "along c": 0.59}, "electron_density_of_states_mass_mₑ": 0.57, "effective_density_of_conduction_states_at_300_K_per_cm3": 1.1e+19, "conduction_bottom_at": "Γ", "distance_to_the_next_conduction_band_of_its_spin_eV": 0.92, "distance_to_the_conduction_bottom_of_the_other_spin_eV": 0.02, "hole_mass_mₑ": 5.8, "hole_masses_by_direction_mₑ": {"in the ab plane": 7.8, "along c": 3.8}, "hole_density_of_states_mass_mₑ": 7.9, "effective_density_of_valence_states_at_300_K_per_cm3": 5.6e+20, "valence_top_at": "Γ", "distance_to_the_next_valence_band_of_its_spin_eV": 0.03, "distance_to_the_valence_top_of_the_other_spin_eV": 0.04}, "structure": {"cell": {"a": 6.165, "c": 25.827}, "sites": [["Ba", "3a", 0, 0, 0], ["Ba", "3a", 0, 0, 0.1676], ["Ba", "3a", 0, 0, 0.5785], ["Gd", "3a", 0, 0, 0.3024], ["Gd", "3a", 0, 0, 0.4282], ["Gd", "3a", 0, 0, 0.7397], ["Gd", "3a", 0, 0, 0.8661], ["O", "9b", 0.0151, 0.4304, 0.0289], ["O", "9b", 0.0939, 0.759, 0.9174], ["O", "9b", 0.1023, 0.3449, 0.4747]], "relaxed_in": "r²SCAN", "starting_structure": "a calculated one from the Open Quantum Materials Database"}, "ground_state": {"method": "r²SCAN", "program": "dft", "energy_above_hull_meV_per_atom": 33, "magnetic_order": "ferrimagnetic", "kind_of_order_is_decided_in_this_method": false}, "notes_on_the_results": {"notes": ["The remaining notes are on the crystal's structure and ground state.", "The magnetic order is undecided, since the lowest states are too close to rank with confidence. Its opposed Gd moments are equal, as in an antiferromagnet, and it counts as ferrimagnetic only because no symmetry relates their sites."], "on_the_method": {"known_error": "We have no test on magnets or on bands as narrow as its holes', whose masses depend strongly on the functional, and whose real carriers often hop as small polarons."}}, "run_times": {"this_property": ["r²SCAN single point with band energies, 5 runs (16 atoms, 196 k-points, spin-polarised): from 57 s (bands at 35 k-points) to 2.5 min (bands at 320 k-points) on 16 vCPUs (AMD EPYC), summing to 9.1 min.", "BoltzTraP2, band interpolation and Boltzmann transport (16 atoms, 14 bands, 530 irreducible k-points): 6 s on 4 vCPUs (AMD EPYC).", "Together these used 2.4 vCPU-hours."]}}